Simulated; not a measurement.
{"formula": "DyCuSi", "space_group": "P6_3/mmc", "property": "surface energy and work function", "of": {"face": "(0 0 0 1)", "termination": "half a plane of Dy, with CuSi at 1.89 Å beneath it as cut"}, "method": {"name": "r²SCAN on a slab", "program": "our DFT code", "known_error": "In our r²SCAN tests, work functions were 0.2 eV too low on average and up to 0.7 (37 faces of 16 crystals), and five elements' mean surface energies within 21% of measurement; compounds' are untested."}, "notes": ["The surface stress is rough: in our test on one face of a metal, it went from 0.8 to 1.9 N/m with the mesh and the thickness.", "The cut leaves half of one plane on each side, and a face that ends in a whole plane can have very different values.", "The cut breaks 20.6 Dy–Cu (3.03 Å) and 20.6 Dy–Si (3.03 Å) bonds per nm², for the two new faces together.", "The slab is bare and stoichiometric. A learned potential (PET-OMat) chose its cut and starting positions, from which r²SCAN relaxed it. A reconstruction may have been missed, and no other thickness was tried.", "The remaining notes are on the crystal's structure and ground state.", "Dy is calculated as trivalent, with its 4f electrons held in the core, so their moment and levels are left out. Its PAW file is pslibrary's, regenerated with an added f projector that was set by agreement with VASP."], "caution": "The crystal's structure or ground state is in some doubt; see the notes after the results.", "structure": {"cell": {"a": 4.105, "c": 7.566}, "sites": [["Dy", "2a", 0, 0, 0], ["Cu", "2c", "1/3", "2/3", 0.25], ["Si", "2d", "1/3", "2/3", 0.75]], "relaxed_in": "r²SCAN", "starting_structure": "a measured one from the Crystallography Open Database", "slab": {"atoms": 24, "thickness_A": 15.1, "surface_cell": {"a": 4.1, "b": 7.11, "gamma": 90.0}}}, "values": {"surface_energy_J_per_m2": 1.71, "work_function_eV": 2.07, "tensile_surface_stress_averaged_over_directions_N_per_m": 0.2, "outer_atoms_move_out_from_slab_middle_A": {"Dy": -0.32}}, "ground_state": {"method": "r²SCAN", "program": "our DFT code", "energy_above_hull_meV_per_atom": 0, "magnetic_order_without_4f_moments": "none"}, "notes_on_the_results": {"notes": ["Another cut of this face gives 1.87 J/m², as the mean of its two sides.", "The remaining notes are on the crystal's structure and ground state.", "Learned potentials relaxed some other structures of this formula and put them higher, and DFT didn't calculate them, so one may still be lower."]}, "run_times": {"this_property": ["The learned potential PET-OMat, first guess at the structure, which DFT may not use (6 atoms): 16 s on 4 vCPUs (AMD EPYC).", "The learned potential PET-OMat, screening and relaxations of candidate slabs, 3 runs (at most 112 atoms): from 26 s (1 face) to 3.2 min (13 faces) on 16 vCPUs (Intel Xeon), summing to 4.7 min.", "Our DFT code, r²SCAN relaxation in a fixed cell, 5 runs (cell with vacuum): from 14 s (12 atoms, 81 k-points, 6 steps) to 51 s (24 atoms, 45 k-points, 7 steps) on 16 vCPUs, summing to 2.8 min.", "Our DFT code, r²SCAN single point, 5 runs: from 18 s (12 atoms, 1,008 k-points) to 70 s (24 atoms, 112 k-points, cell with vacuum) on 16 vCPUs, summing to 4.3 min.", "Our DFT code, r²SCAN single point, 4 runs: from 16 s (6 atoms, 1,764 k-points) to 90 s (6 atoms, 2,184 k-points) on 4 vCPUs (Intel Xeon), summing to 3.7 min.", "Together these used 3.4 vCPU-hours.", "These runs were for 5 cuts of its faces together."]}}